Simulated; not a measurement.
{"material": "amorphous C₆₁B₃₉ at 3.122 g/cm³", "nominal_atomic_percent": {"B": 39.0, "C": 61.0}, "how_its_cells_were_made": "Learned potentials (NEPs) cooled 6 melts of about 100 atoms (starting temperature 4600 to 5000 K) at 10 to 44 K/ps, at the stated density. Of several coolings of each, the amorphous one of lowest energy was annealed by the learned potential PET-MAD. The amorphous ones were 6 from NEP89. VASP, in r²SCAN+rVV10 without spin, then relaxed each glass's atoms at 0 K. Springs hindered gas molecules from forming while it was hot. The density is an input. So fast a quench leaves far more dangling bonds than a real film has, and the composition may really crystallise or unmix.", "cell": "Number 6 of 6. One cell's values scatter about the glass's.", "atoms_in_the_cell": {"B": 40, "C": 62}, "structure": {"method": "A learned potential's quench, last relaxed in r²SCAN+rVV10 by our DFT code.", "cubic_cell_side_angstrom": 8.555, "positions_angstrom": {"B": [[8.23, 7.7, 6.59], [3.37, 4.67, 8.3], [7.42, 4.32, 5.96], [7.34, 8.17, 4.66], [5.72, 0.93, 3.1], [5.41, 2.48, 3.47], [2.62, 3.0, 8.44], [0.49, 3.72, 8.25], [0.88, 6.36, 0.69], [5.49, 5.79, 2.24], [2.46, 2.18, 3.43], [5.91, 7.26, 8.42], [6.49, 4.98, 1.04], [0.76, 5.36, 5.26], [4.52, 1.69, 8.04], [4.47, 2.84, 1.21], [1.87, 3.61, 4.7], [1.75, 7.73, 5.06], [7.36, 1.71, 3.38], [3.06, 0.9, 1.8], [6.76, 6.6, 7.09], [5.16, 6.15, 7.43], [4.21, 7.7, 4.23], [1.03, 2.77, 1.25], [3.76, 6.72, 6.7], [1.33, 6.35, 2.88], [7.86, 0.45, 0.29], [6.75, 7.92, 2.22], [1.89, 1.42, 0.65], [7.03, 2.1, 6.88], [3.1, 5.67, 5.49], [1.42, 6.26, 7.38], [7.67, 4.12, 1.72], [7.95, 5.66, 0.89], [7.01, 4.09, 3.6], [3.06, 8.05, 3.06], [4.19, 6.91, 2.78], [3.69, 8.52, 7.02], [8.03, 7.19, 1.34], [5.53, 6.68, 5.92]], "C": [[5.38, 0.18, 1.81], [5.07, 3.8, 6.61], [1.9, 0.71, 5.49], [5.43, 5.66, 4.74], [2.87, 2.93, 5.66], [3.12, 5.66, 1.03], [3.33, 7.24, 5.36], [6.41, 4.37, 8.23], [4.51, 1.37, 5.25], [4.81, 3.49, 2.52], [0.36, 5.5, 3.71], [0.12, 4.23, 2.88], [6.18, 3.12, 6.04], [0.46, 3.83, 5.78], [1.82, 7.44, 0.02], [6.49, 6.59, 1.11], [7.61, 6.04, 4.01], [0.52, 1.4, 5.25], [4.78, 0.96, 6.66], [5.5, 6.64, 3.65], [3.94, 5.56, 2.22], [5.73, 0.93, 0.63], [6.39, 0.18, 8.22], [6.85, 7.18, 3.58], [2.76, 5.47, 6.99], [1.46, 4.05, 2.14], [3.0, 1.63, 4.86], [5.24, 2.66, 4.96], [1.51, 0.3, 8.11], [4.19, 3.61, 5.49], [4.96, 0.44, 4.25], [0.13, 0.4, 7.53], [6.82, 5.12, 4.75], [8.15, 3.01, 3.63], [0.76, 6.78, 5.97], [0.63, 0.34, 2.87], [2.32, 2.44, 6.98], [1.58, 1.42, 2.31], [8.51, 1.65, 6.65], [2.48, 3.73, 3.22], [0.23, 5.25, 8.09], [8.11, 0.07, 1.76], [3.81, 4.42, 3.18], [8.09, 2.99, 0.74], [3.45, 1.79, 0.61], [0.53, 2.78, 4.7], [6.2, 0.6, 6.83], [7.42, 5.17, 7.31], [0.82, 2.92, 6.97], [6.67, 7.94, 6.03], [5.66, 2.32, 0.41], [2.35, 0.84, 6.93], [6.09, 4.3, 2.39], [1.77, 5.48, 1.65], [5.01, 4.61, 7.75], [8.29, 0.69, 4.16], [4.23, 7.38, 8.06], [3.23, 7.15, 0.56], [4.16, 4.84, 4.64], [3.92, 8.08, 1.71], [6.88, 2.87, 8.33], [1.6, 7.77, 3.38]]}}, "density": {"method": "It's an input.", "g_per_cm3": 3.12}, "pressure": {"method": "The static pressure at that density, in r²SCAN+rVV10 by our DFT code.", "known_error": "It was within 1.5 GPa of VASP's in 19 films. It depends on the quench, and isn't a prediction of a deposited film's stress.", "caution": "Some of these results are doubtful; see the notes after them.", "gpa": 28.9, "notes_on_the_results": {"caution": ["At this density the quenched network is strongly compressed, so the values below aren't those of a film that is free of stress."]}}, "thermal_conductivity": {"method": "Calculated by the harmonic theory of Allen and Feldman, in r²SCAN+rVV10 without spin, by our plane-wave PAW DFT code. That relaxed the cell's atoms again at its volume, to 0.003 eV/Å, and found its force constants by perturbation theory, at 500 eV and the k-point (¼, ¼, ¼). They were interpolated to 4×4×4 wavevectors. The long-ranged forces of the Born charges are left out in this cell, where the filled and empty levels at that k-point, which may be a defect's, lie within 0.5 eV, and the levels there are smeared by 0.05 eV. A mode's diffusivity sums its couplings to the others by the heat flux, and we gave that sum's delta function a Gaussian's standard deviation of 2.7 meV, which is four spacings of the lower half of the modes. The modes have Bose–Einstein statistics, and the structure is frozen at every temperature. Anharmonicity, the long free paths of sound waves, any electrons' heat and a film's interfaces are left out.", "known_error": "It failed its check, and can read far too low. For 17 films of silicon nitride, silicon and carbon at room temperature, it gave a median 0.7 of the measured value, and 0.4 to 1.0 for eight in ten. It told them apart no better than one constant does. Hydrogenated silicon came out at a third of the measured value, and a bulk diamond-like carbon at under a tenth. Three carbon films read 0.8 to 1.5 at room temperature, and 0.4 to 0.9 at 100 K.", "cautions": ["Some of these results are doubtful; see the notes after them."], "at_300_k_w_per_m_k": 2.09, "along_x_y_and_z_at_300_k_w_per_m_k": [2.01, 2.06, 2.19], "by_temperature_w_per_m_k": {"100 K": 0.445, "150 K": 0.882, "200 K": 1.33, "250 K": 1.74, "300 K": 2.09, "400 K": 2.6, "500 K": 2.93, "600 K": 3.15}, "notes_on_the_results": {"cautions": ["In this cell, halving or doubling the Gaussian changes the value at 300 K by 12%.", "In this cell, halving or doubling the Gaussian changes the value at 100 K by 39%."]}}, "run_times": ["r²SCAN+rVV10 relaxation, perturbation theory and Allen–Feldman sums in our DFT code (102 atoms): 249 s on 16 vCPUs (AMD EPYC)."]}